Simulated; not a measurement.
{"formula": "ZrPt5", "space_group": "Cmmm", "property": "Bader charges", "method": {"name": "r²SCAN, with Bader's analysis of the density", "program": "our DFT code", "known_error": "In our tests on over 100 crystals, our DFT code's and VASP's mean charges of an element differed by 0.01 e in the median, and by about 0.3 e at most, in perchlorates, where our DFT code's match a calculation with all the electrons."}, "notes": ["Sites are numbered by element in the order of the structure's list, and are given only where an element's atoms differ by 0.05 e or more.", "A Bader charge is not an oxidation state: in a salt it's usually smaller, and in an alloy it also counts how the atoms share the space.", "Our own script averages the atoms' charges, and gives any maximum of the density on a bond between two like atoms of a non-metal or metalloid to those atoms.", "Electrons between the atoms, as in an electride, count as an atom's unless the density has a maximum there.", "The values leave out spin–orbit coupling."], "structure": {"cell": {"a": 3.96, "b": 12.054, "c": 4.022}, "sites": [["Zr", "2a", 0, 0, 0], ["Pt", "2c", 0.5, 0, 0.5], ["Pt", "4i", 0, 0.3382, 0], ["Pt", "4j", 0, 0.1681, 0.5]], "relaxed_in": "r²SCAN", "starting_structure": "a calculated one, made by putting other elements into a structure from the Materials Project or the Crystallography Open Database and relaxing it with the learned potential PET-OMat"}, "values": {"mean_charges_e": {"Zr": 1.97, "Pt": -0.39}, "charges_of_unlike_sites_e": {"Pt1": -0.54, "Pt2": -0.37, "Pt3": -0.35}, "mean_basin_volumes_Å3": {"Zr": 11.2, "Pt": 17.0}}, "ground_state": {"method": "r²SCAN", "program": "our DFT code", "energy_above_hull_meV_per_atom": 13, "magnetic_order": "none"}, "run_times": {"this_property": ["Our DFT code, r²SCAN single point with Bader charges (6 atoms, 864 k-points): 22 s on 4 vCPUs (AMD EPYC)."]}}